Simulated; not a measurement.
{"formula": "Gd5YN6", "space_group": "C2/m", "property": "relaxed structure and formation energy", "method": {"name": "r²SCAN", "program": "dft", "known_error": "On compounds other than oxides and halides in our tests, it missed measured formation enthalpies by 0.06 eV per atom and volumes by 1.6% on average. Its competing phases and elements may have used any of our builds. Put on one zero, their energies agreed within 0.13 meV per atom in nine of ten, but about one magnetic run in fifty ended in another state."}, "notes": ["A learned potential took the relaxation's first steps, and DFT finished it. No distortion of lower symmetry was looked for, except any that an order of spins or orbitals brings, so the crystal may be unstable against one.", "The hull is built from a list of measured and predicted phases of these elements, in the same method. Most of those were relaxed by a learned potential and then loosely by DFT, which in a few left the potential's cell as it was.", "In our tests the cohesive energies of 22 transition metals missed by 0.4 eV per atom on average, and a compound carries its elements' errors in proportion.", "The states at the Fermi level are averaged over about 0.1 eV.", "A label such as Gd1 counts that element's sites, in the structure's order.", "The formation energy is relative to ferromagnetic hcp Gd, hcp Y (ferromagnetic in r²SCAN, unlike the real metal; the moments lower that metal by about 40 meV per Y atom) and N₂ molecules.", "Our list of phases has no other structure of this formula, so none was compared.", "r²SCAN can choose the wrong magnetic order in a metal."], "caution": "Some of these results are doubtful; see the notes after them.", "structure": {"cell": {"a": 6.077, "b": 10.525, "c": 6.076, "beta": 109.47}, "sites": [["Gd", "2a", 0, 0, 0], ["Gd", "4g", 0, 0.3336, 0], ["Gd", "4h", 0, 0.1667, 0.5], ["Y", "2d", 0, 0.5, 0.5], ["N", "4i", 0.2519, 0, 0.7489], ["N", "8j", 0.2485, 0.3345, 0.7488]], "relaxed_in": "r²SCAN", "before_relaxation": {"source": "a guess, made by putting other elements into another crystal's structure, and relaxing or resizing it with learned potentials", "space_group": "C2/m", "cell": {"a": 6.089, "b": 10.549, "c": 6.089, "beta": 109.48}, "sites": [["Gd", "2a", 0, 0, 0], ["Gd", "4g", 0, 0.3333, 0], ["Gd", "4h", 0, 0.1664, 0.5], ["Y", "2d", 0, 0.5, 0.5], ["N", "4i", 0.2517, 0, 0.7493], ["N", "8j", 0.2486, 0.3341, 0.7488]]}}, "values": {"formation_energy_eV_per_atom": -1.807, "energy_above_hull_meV_per_atom": 2, "cohesive_energy_eV_per_atom": 6.22, "band_gap_eV": 0.0, "states_at_fermi_level_per_eV_per_atom": 0.02, "unenhanced_sommerfeld_coefficient_mJ_per_K2_per_mol_of_atoms": 0.05, "density_g_per_cm3": 8.69, "volume_Å3_per_atom": 15.27, "magnetic_order": "ferromagnetic", "kind_of_order_is_decided_in_this_method": true, "net_moment_μB_per_formula_unit": 35.0, "dimensions_of_bonding": 3, "is_polar": false, "nearest_neighbours_Å": {"Y–N": 2.47, "Gd–N": 2.48}, "neighbours": {"Gd1": "6 N (4 at 2.48 and 2 at 2.50 Å), 10 Gd at 3.51 Å and 2 Y at 3.51 Å [GdN₆ octahedron]", "Gd2": "6 N (4 at 2.48 and 2 at 2.50 Å), 10 Gd (1 at 3.50 and 9 at 3.51 Å) and 2 Y at 3.51 Å [GdN₆ octahedron]", "Gd3": "6 N at 2.48 Å, 9 Gd at 3.51 Å and 3 Y at 3.51 Å [GdN₆ octahedron]", "Y": "6 N at 2.47 Å and 12 Gd at 3.51 Å [YN₆ octahedron]", "N1": "1 Y at 2.47 Å and 5 Gd (4 at 2.48 and 1 at 2.50 Å)", "N2": "1 Y at 2.47 Å and 5 Gd (4 at 2.48 and 1 at 2.50 Å)"}, "lowest_mixture_of_other_formulas": [{"formula": "GdN", "space_group": "Fm-3m", "share_of_atoms": 0.833, "formation_energy_eV_per_atom": -1.779, "structure_is_from": "the Materials Project"}, {"formula": "YN", "space_group": "Fm-3m", "share_of_atoms": 0.167, "formation_energy_eV_per_atom": -1.959, "structure_is_from": "the Materials Project"}], "energy_above_that_mixture_meV_per_atom": 2}, "notes_on_the_results": {"notes": ["Through their 6 N, Gd1 and Gd2 each share edges with 10 Gd and 2 Y, and corners with 4 Gd (Gd–N–Gd 179°) and 2 Y. Through its 6 N, Gd3 shares edges with 9 Gd and 3 Y, and corners with 6 Gd (Gd–N–Gd 179°). Through its 6 N, Y shares edges with 12 Gd, and corners with 6 Gd.", "The relaxed crystal is itself among the listed phases, one built by analogy with a form of Tb₅YN₆.", "The gap depends on the magnetic order: on the k-points of the final runs in r²SCAN, an order with opposed spins at +4.9 meV per Gd has a gap of about 0.4 eV, where the given order has none.", "It has no gap, as the valence and conduction bands overlap, by at least 0.35 eV.", "Its bands, in r²SCAN, touch or overlap only slightly, and that functional can close a real gap."]}, "run_times": {"relaxation_and_ground_state": ["The learned potential PET-OMat, first guess at the structure, which DFT may not use (12 atoms): 8 s on 4 vCPUs (AMD EPYC).", "r²SCAN single point (12 atoms, 60 k-points, spin-polarised): 36 s on 4 vCPUs (Intel Xeon).", "r²SCAN single point, 30 runs (spin-polarised): from 7 s (12 atoms, 192 k-points, light settings) to 79 s (24 atoms, 96 k-points, light settings) on 16 vCPUs, summing to 18 min.", "r²SCAN relaxation (12 atoms, 6×6×6 k-mesh, spin-polarised, 6 steps): 53 s on 16 vCPUs (Intel Xeon).", "r²SCAN single point with band energies, 4 runs (12 atoms, 8×8×8 k-mesh, spin-polarised): from 33 s to 74 s (both of those: bands at 201 k-points) on 16 vCPUs, summing to 3.3 min.", "Together these used 6.1 vCPU-hours."]}}